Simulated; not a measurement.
{"formula": "Ba2SiP4", "space_group": "Pnma", "property": "relaxed structure and formation energy", "method": {"name": "r²SCAN+rVV10", "program": "dft"}, "notes": ["A learned potential took the relaxation's first steps, and DFT finished it. No distortion of lower symmetry was looked for, except any that an order of spins or orbitals brings, so the crystal may be unstable against one.", "The hull is built from a list of measured and predicted phases of these elements, in the same method. Most of those were relaxed by a learned potential and then loosely by DFT, which in a few left the potential's cell as it was.", "A label such as Ba1 counts that element's sites, in the structure's order.", "The formation energy is relative to bcc Ba, diamond Si and black P (measured enthalpies usually start from red P or else from white P, which lies higher).", "The gap in r²SCAN+rVV10 is typically 20 to 30% too narrow, by our tests."], "structure": {"cell": {"a": 12.391, "b": 14.637, "c": 8.006}, "sites": [["Ba", "4c", 0.0627, 0.25, 0.2306], ["Ba", "4c", 0.2363, 0.25, 0.7252], ["Ba", "8d", 0.1513, 0.513, 0.8829], ["Si", "8d", 0.04, 0.616, 0.3861], ["P", "8d", 0.0204, 0.6738, 0.1282], ["P", "8d", 0.1, 0.0168, 0.2836], ["P", "8d", 0.1263, 0.1002, 0.5072], ["P", "8d", 0.1621, 0.6727, 0.5711]], "relaxed_in": "r²SCAN+rVV10", "before_relaxation": {"source": "a calculated one from the Open Quantum Materials Database", "space_group": "Pnma", "cell": {"a": 12.551, "b": 14.752, "c": 8.045}, "sites": [["Ba", "4c", 0.0594, 0.25, 0.2336], ["Ba", "4c", 0.2386, 0.25, 0.7239], ["Ba", "8d", 0.1511, 0.514, 0.8815], ["Si", "8d", 0.0397, 0.616, 0.3869], ["P", "8d", 0.0198, 0.6737, 0.1285], ["P", "8d", 0.1007, 0.0157, 0.2832], ["P", "8d", 0.1257, 0.0996, 0.5072], ["P", "8d", 0.1611, 0.673, 0.5713]]}}, "values": {"formation_energy_eV_per_atom": -0.96, "energy_above_hull_meV_per_atom": 11, "cohesive_energy_eV_per_atom": 4.31, "band_gap_eV": 1.35, "gap_is_direct": false, "least_direct_gap_eV": 1.46, "density_g_per_cm3": 3.9, "volume_Å3_per_atom": 25.93, "magnetic_order": "none", "dimensions_of_bonding": 3, "is_polar": false, "nearest_neighbours_Å": {"P–P": 2.19, "Si–P": 2.24, "Ba–P": 3.12}, "neighbours": {"Ba1": "10 P at 3.22 to 3.81 Å", "Ba2": "8 P at 3.12 to 3.57 Å", "Ba3": "9 P at 3.18 to 3.87 Å and 1 Si at 3.72 Å", "Si": "4 P (3 at 2.24 and 1 at 2.27 Å) [SiP₄, with angles of 91 to 122°]", "P1 and P4": "1 P at 2.23 to 2.26 Å, 1 Si at 2.24 to 2.27 Å (P–P–Si 111 to 112°) and 5 Ba at 3.25 to 3.87 Å", "P2 and P3": "1 P at 2.19 Å, 1 Si at 2.24 Å (P–P–Si 103 to 104°) and 4 Ba at 3.12 to 3.47 Å"}, "shortest_distances_of_other_pairs_Å": {"Ba–Si": 3.63, "Si–Si": 3.92}, "lowest_mixture_of_other_formulas": [{"formula": "BaSiP2", "space_group": "C2/c", "share_of_atoms": 0.571, "formation_energy_eV_per_atom": -0.895, "structure_is_from": "Alexandria"}, {"formula": "BaP2", "space_group": "P2_1/c", "share_of_atoms": 0.429, "formation_energy_eV_per_atom": -1.016, "structure_is_from": "the Materials Project"}], "energy_above_that_mixture_meV_per_atom": -13}, "notes_on_the_results": {"notes": ["Through its 10 P, Ba1 shares faces with 7 Ba, edges with 5 Ba and 2 Si, and corners with 4 Ba and 6 Si. Through its 8 P, Ba2 shares faces with 3 Ba, edges with 7 Ba and 4 Si, and corners with 6 Ba. Through its 9 P, Ba3 shares faces with 7 Ba and 1 Si, edges with 1 Ba and 2 Si, and corners with 7 Ba and 2 Si. Through its 4 P, Si shares a face with 1 Ba, edges with 5 Ba, and corners with 5 Ba.", "The crystal lies 11 meV per atom above another structure of this formula, one from our own calculations in space group I-42d. That structure has a formation energy of −0.971 eV per atom and 25.8 Å³ per atom, and is listed with 14 atoms in its primitive cell. On its own mesh of k-points, that structure's gap is 1.2 eV in r²SCAN+rVV10.", "No moments survive from a start with parallel spins.", "The band gap is indirect, from Γ to the zone-boundary point k = (0, 0.5, 0.5). The least direct gap lies at a point near k = (0.06, 0, 0.39). Here k is in the reciprocal axes of the conventional cell."], "on_the_method": {"known_error": "On compounds with a large volume per atom in our tests, it missed measured formation enthalpies by 0.06 eV per atom and volumes by 1.7% on average. Its competing phases and elements may have used any of our builds. Put on one zero, their energies agreed within 0.13 meV per atom in nine of ten, but about one magnetic run in fifty ended in another state."}}, "run_times": {"relaxation_and_ground_state": ["The learned potential PET-MAD, first guess at the structure, which DFT may not use (56 atoms): 15 s on 4 vCPUs (AMD EPYC).", "r²SCAN+rVV10 single point, 2 runs (56 atoms): 21 s (45 k-points) and 29 s (12 k-points, spin-polarised) on 16 vCPUs (AMD EPYC).", "r²SCAN+rVV10 relaxation (56 atoms, 12 k-points, 6 steps): 25 s on 16 vCPUs (AMD EPYC).", "r²SCAN+rVV10 single point with band energies, 4 runs (56 atoms, 12 k-points): from 28 s (bands at 17 k-points) to 41 s (bands at 34 k-points) on 16 vCPUs (AMD EPYC), summing to 2.3 min.", "Together these used 58 vCPU-minutes."]}}